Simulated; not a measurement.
{"formula": "BaSi2O5", "space_group": "Pnma", "property": "point defect", "of": {"defect": "P on Si's site"}, "method": {"name": "DD-RSH-CAM supercell at one k-point, with the atoms held where r²SCAN left them after a search in PBEsol, and corrected for its size", "program": "VASP 6.6.1, with our DFT code for the band gap and the permittivities, and pydefect 0.10.1 for the correction", "known_error": "Seventeen donors' levels were 0.19 eV from measured ones on average, but the six deeper than 0.1 eV were 0.4 off and the worst 1.7."}, "notes": ["Charges from +1 to −1 were calculated, in a supercell of 128 atoms whose images lie 12.0 Å apart. There, at one mean-value k-point, away from Γ, VASP relaxed ten defect structures with PBEsol, and then, with r²SCAN, the best at each charge that the defect held. A relaxation stops, often at its first step in the second functional, once it is predicted to gain under 4 meV more in the first or 8 meV in the second, and that gain is counted. One that runs out of steps may have up to 50 meV left. The size correction (after Kumagai and Oba) uses a static permittivity of 6.4 to 8.4 by axis.", "VASP then ran DD-RSH-CAM on four of the defect's structures and on the perfect cell, with the atoms held. Those are the states that were stable in r²SCAN or might become so, and the hybrid hasn't tested any other charge. The valence-band top is the perfect cell's highest level, moved by r²SCAN's step from its k-point to the true top, and the gap of 9.1 eV is DD-RSH-CAM's by our DFT code. DD-RSH-CAM's share of exact exchange falls from 100% at short range to 38% at long range, which is the inverse of the crystal's electronic permittivity, and is half way between at 0.3 Å.", "Only the nearest neighbours are listed, so longer bonds may be left out.", "In our tests on nine oxides of Zn, Cd or main-group metals, DD-RSH-CAM's gap was always wider than the measured one, by 0.7 eV on average. So this gap may be too wide, and levels may lie nearer one edge or both than is given.", "The remaining notes are on the crystal's structure and ground state.", "The gap in r²SCAN is typically 20 to 30% too narrow, by our tests."], "caution": "Some of these results are doubtful; see the notes after them.", "structure": {"cell": {"a": 13.56, "b": 7.699, "c": 4.632}, "sites": [["Ba", "4c", 0.0437, 0.25, 0.2155], ["Si", "8d", 0.1834, 0.5481, 0.6378], ["O", "4c", 0.3383, 0.25, 0.0446], ["O", "8d", 0.0865, 0.0374, 0.7618], ["O", "8d", 0.219, 0.0541, 0.3458]], "relaxed_in": "r²SCAN", "starting_structure": "a measured one from the Crystallography Open Database"}, "values": {"host_band_gap_eV": 9.14, "stable_charges": [1, -1], "transition_levels": [{"charges": "+1/-1", "above_valence_band_eV": 7.21, "below_conduction_band_eV": 1.94}]}, "ground_state": {"method": "r²SCAN", "program": "our DFT code", "energy_above_hull_meV_per_atom": 0, "magnetic_order": "none"}, "notes_on_the_results": {"notes": ["As the Fermi level rises through the gap, the defect's charge goes from +1 to −1. (+1/−1) lies 7.21 eV above the valence-band top and 1.94 eV below the conduction-band bottom. It takes more than one electron at once (negative U), and there the charge 0 lies 0.96 eV higher.", "Counting from the valence-band top, the study from r²SCAN's energies, in HSE06's gap of 6.6 eV, has (+1/0) at 4.97 eV; (0/−1) unsettled at 5.29 eV. That puts (+1/0) 1.63 eV below HSE06's conduction-band bottom. That study's energy at a charge of 0 isn't plain r²SCAN's, whose self-interaction tends to spread a carrier. The trapped electron's energy is taken from its orbital, as calculated in the same structure without that carrier. Not all of that study's levels are settled.", "At a charge of +1, it has 4 O at 1.49 to 1.55 Å, where Si had 4 O at 1.58 to 1.64 Å. At a charge of −1, it has 3 O at 1.54 to 1.67 Å, where Si had 4 O at 1.58 to 1.64 Å (of which 1 O is now 3.24 Å away), and lies 1.3 Å off the site.", "At a charge of −1, DD-RSH-CAM leaves a force of 1.3 eV/Å, net of any in the perfect cell, on an atom, so that state might gain up to some tenths of an eV by relaxing. With self-interaction taken out, the study in r²SCAN traps an electron 1.63 eV from the conduction-band bottom, at a charge of 0. Methods can differ by half an eV or more on such a carrier, even on one structure."]}, "run_times": {"this_property": ["Our DFT code, r²SCAN DFPT permittivity and Born charges with their ground state (32 atoms, 24 k-points, further k-points of its own for the field's response): 22 s on 16 vCPUs (AMD EPYC).", "Our DFT code, RPA@r²SCAN dielectric matrix at one q-point with its ground state (32 atoms, 2 k-points, 2,018 empty bands, 150 eV screening cutoff): 91 s on 16 vCPUs (AMD EPYC).", "Our DFT code, DD-RSH-CAM single point (32 atoms, 18 k-points): 2.4 min on 16 vCPUs (AMD EPYC).", "Our DFT code, DD-RSH-CAM's screened stand-in single point with band energies (32 atoms, 18 k-points, bands at 1 k-point): 3.1 min on 16 vCPUs (AMD EPYC).", "Our DFT code, r²SCAN single point (32 atoms, 24 k-points): 16 s on 4 vCPUs (AMD EPYC).", "Our DFT code, HSE06 single point with band energies (32 atoms, 18 k-points, bands at 1 k-point): 2.4 min on 16 vCPUs (AMD EPYC).", "Our DFT code, r²SCAN single point with band energies (32 atoms, 48 k-points, bands at 4 k-points): 11 s on 16 vCPUs (AMD EPYC).", "Our DFT code, r²SCAN DFPT Γ-point phonons, permittivity and Born charges with their ground state (32 atoms, 24 k-points, further k-points of its own for the field's response): 73 s on 16 vCPUs (AMD EPYC).", "pydefect, finite-size charge corrections, 17 runs: 2 to 6 s each on 4 vCPUs, summing to 55 s.", "Its runs, timed or not, include those on the perfect crystal, and the semilocal search for the defect's structures."]}}